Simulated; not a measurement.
{"formula": "Sr2Mn(PO4)(P2O7)", "space_group": "P2_1/c", "property": "band gap and magnetic moments under pressure", "method": {"name": "r²SCAN+U (U = 1.7 eV on Mn), from cells of slightly less and more volume with the shape and atoms relaxed, at 0 K", "program": "dft", "known_error": "In our tests of r²SCAN on nine mostly stiff crystals without moments, the gap's dE/d ln V was on average 1.0 eV from the measured one and its dE/dP 7 meV per GPa, though a soft crystal's error per GPa can be many times that, and those tests say nothing of a magnet's slopes."}, "notes": ["The remaining notes are on the crystal's structure and ground state.", "In our tests on oxides, the gap in r²SCAN with a U missed measured ones by 0.5 eV on average, and was about as often too wide as too narrow.", "r²SCAN+U can choose the wrong magnetic order, or give one to a crystal that really has none."], "caution": "Some of these results are doubtful; see the notes after them.", "values": {"gap_slope_with_pressure_meV_per_GPa": null, "gap_slope_with_log_volume_eV": null, "least_direct_gap_slope_with_log_volume_eV": null, "log_moment_slope_with_log_volume": 0.11, "hydrostatic_bulk_modulus_GPa": 66.6}, "structure": {"cell": {"a": 6.668, "b": 6.849, "c": 19.124, "beta": 99.29}, "sites": [["Sr", "4e", 0.1615, 0.0402, 0.2685], ["Sr", "4e", 0.185, 0.1423, 0.5724], ["Mn", "4e", 0.4592, 0.6315, 0.6235], ["P", "4e", 0.0569, 0.1374, 0.908], ["P", "4e", 0.3212, 0.6898, 0.4566], ["P", "4e", 0.3236, 0.5406, 0.2288], ["O", "4e", 0.0056, 0.1867, 0.449], ["O", "4e", 0.1297, 0.5209, 0.6246], ["O", "4e", 0.1876, 0.5012, 0.4687], ["O", "4e", 0.191, 0.6928, 0.255], ["O", "4e", 0.191, 0.6616, 0.9142], ["O", "4e", 0.1942, 0.1366, 0.7025], ["O", "4e", 0.2033, 0.1799, 0.8566], ["O", "4e", 0.4113, 0.7401, 0.0317], ["O", "4e", 0.4233, 0.6119, 0.1638], ["O", "4e", 0.4896, 0.5158, 0.7156], ["O", "4e", 0.4982, 0.6198, 0.4194]], "relaxed_in": "r²SCAN+U (U = 1.7 eV on Mn)", "starting_structure": "a measured one from the Crystallography Open Database"}, "ground_state": {"method": "r²SCAN+U", "program": "dft", "energy_above_hull_meV_per_atom": 0, "band_gap_eV": 1.46, "magnetic_order": "ferromagnetic", "kind_of_order_is_decided_in_this_method": false}, "notes_on_the_results": {"notes": ["With 2% less and more volume (steps of 0.02 in ln V), and the shape and atoms relaxed, in the same magnetic order, the pressure changes by +1.44 and −1.22 GPa, which is a bulk modulus of 66.6 GPa. Each 1% of volume changes a by 0.24%, b by 0.41% and c by 0.38%, and the angles too.", "The r²SCAN+U gap changes by +14 meV when squeezed and by 0 meV when stretched. Those make no single slope. The squeezed side alone gives a dE/d ln V of −0.68 eV and the stretched side −0.01, and neither counts as a result.", "The least direct gap changes by +13 meV when squeezed and by 0 meV when stretched. Those make no single slope. The squeezed side alone gives a dE/d ln V of −0.65 eV and the stretched side 0.02, and neither counts as a result.", "The integral of the spin density's size, which is 0.25 μB per atom, changes by −0.24% when squeezed and by +0.20% when stretched, so d ln m/d ln V is 0.11. The net moment doesn't change.", "The remaining notes are on the crystal's structure and ground state.", "The magnetic order is undecided, since the lowest states are too close to rank with confidence.", "The gap depends on the order: in r²SCAN+U and on the same k-points, another state, with opposed spins and no net moment, has a gap that is 0.26 eV wider."]}, "run_times": {"this_property": ["r²SCAN+U relaxation in a fixed cell, 7 runs (68 atoms, 48 k-points, spin-polarised): from 2.4 min (4 steps) to 4.7 min (8 steps) on 16 vCPUs (AMD EPYC), summing to 24 min.", "r²SCAN+U single point with band energies, 3 runs (68 atoms, 48 k-points, spin-polarised): from 98 s (bands at 32 k-points) to 1.8 min (bands at 33 k-points) on 16 vCPUs (AMD EPYC), summing to 5.2 min.", "Together these used 7.8 vCPU-hours."]}}